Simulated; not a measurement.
{"film": "amorphous Ga–Zn oxide (Ga:Zn = 2:1)", "defect": "one added H", "method": "Plane-wave PAW DFT in VASP 6.6.1, with the potentials In_d, Ga_d_GW, Zn, O and H, at 450 eV, in a periodic amorphous cell of about 72 metal atoms, made self-consistent at the one k-point (¼, ¼, ¼). Each run begins with a rough one in PBEsol, which in a charged cell gives a BRMIX warning, as it starts from neutral atoms. Every run is a single point at a structure that r²SCAN relaxed in our DFT code, in a cell that a learned potential had quenched. A defect's structure is a minimum from a search about one site. It needn't be the lowest there, nor its charge the stable one. The cell has one defect for about 100 O, and a uniform background cancels any charge. Its O are matched to the perfect film's by the least movement, which also names any vacant site, and a distance from the defect is from the nearest of that site and its H. r²SCAN and LAK are meta-GGAs, and HSE06 is a screened hybrid. A quadrupole coupling, as NMR sees it, is C_Q = eQV_zz/h, where V_zz is the largest principal value in size of the electric field gradient at the nucleus, with the atoms at rest and no spin. η is that tensor's asymmetry, from 0 to 1, and near 1 the sign of C_Q means little. Q is 2.85783 for ²H, −25.58 for ¹⁷O, 772 for ¹¹⁵In, 107 for ⁷¹Ga and 122 for ⁶⁷Zn, in mb (Pyykkö, Mol. Phys. 116, 1328, 2018), the last good to 8%. The cores are frozen, so their polarisation is left out. The atoms described are any H, any hydroxyl's O, the nearest metal to any H on metal and, where electrons are trapped, the nearby metal or pair of metals whose spheres gain most s electrons in r²SCAN. Beside an H, those must also match the metals that hold the electrons in our DFT code. If that leaves no O or no metal, the most changed one is added, which is that within 4 Å whose 1s level the defect moves most, up or down. In, Ga and Zn count as bonded to O within 2.65, 2.35 and 2.5 Å, and to H within 2.45, 2.2 and 2.25, and H to O within 1.3.", "film's_making": "The film is modelled by 8 cubic, periodic and stoichiometric cells of 168 atoms, with no surface and no hydrogen of their own. A learned potential cooled each from a melt, at 10 K/ps from 1,900 to 700 K, at no pressure. r²SCAN relaxed the cells to zero pressure, though a cube keeps a shear stress of about 1 GPa, and aged them: it put a vacancy (neutral, and +2) or a proton at each O, or a hydride beside each metal atom, relaxed, undid that and relaxed again, and kept any form that was over 0.04 eV lower with no O–O or metal–metal bond. A wider search can still find lower ones. A sputtered or ALD film isn't made so, and its structure may differ.", "known_errors": "Against PySCF's r²SCAN with all electrons in 11 small molecules, the gradients at In, Ga and Zn were on average 10 to 12% too small with the usual potentials, and 2 to 4% with semicore ones, which free the next s and p shells. With either they were about 4% too small at O, and 3% too large at H. In four cells of amorphous InGaZnO₄, semicore potentials raised In's by 10%, Ga's by 9% and Zn's by 4%. No value here is corrected for that. In five defects' cells with the usual potentials, a cutoff of 600 eV or four k-points moved an element's in r²SCAN by under 1% on average. No larger cell was tried, and no second code has repeated a film.", "lab_check": "Against seven measured couplings of Zn, Ga and O in crystalline oxides and hydroxides, r²SCAN's median miss was 20%, which misses our bar of 15%, LAK's 20% and HSE06's 18%. r²SCAN's were 20 to 26% too small at three Ga, 43% at the one Zn, and up to 17% too large at three O. With semicore potentials, which we tried afterwards, its median miss was 18%. We found none at In or H, or in a film.", "series": "Quadrupole couplings: added H atoms in amorphous Ga–Zn oxide (Ga:Zn = 2:1)", "cell": {"name": "cell 3, site 101", "atoms_with_no_defect": "Ga48 Zn24 O96", "side_Å": 12.69, "film's_density_g/cm³": 5.08}, "charge": "−1", "hydrogen_is": "H on metal", "atoms_within_4_Å_of_the_defect_or_described_below,_by_their_numbers_in_this_cell,_xyz_in_Å": "H 168: 0.00 0.00 0.00; Ga 20: -0.93 -1.20 -0.35; Ga 7: 0.94 0.73 1.65; O 109: 0.48 1.67 -1.59; O 87: 0.30 -0.89 2.25; Ga 0: -0.75 2.37 -0.45; O 73: 2.40 0.79 0.49; O 101: 0.12 2.35 1.21; O 160: -1.56 -0.79 -2.04; O 90: 0.15 -2.81 -0.09; O 80: -2.36 -1.38 0.80; O 106: -2.44 1.57 -0.68; Ga 15: 2.24 1.88 -1.02; Zn 50: -1.63 -1.43 2.62; O 118: 2.92 -1.46 -1.14; Ga 40: 1.63 -2.76 -1.36; Ga 23: -2.58 0.73 -2.36; Ga 36: 3.56 -0.65 0.57; Ga 27: 1.08 -2.75 2.20; Zn 56: -0.49 -1.25 -3.57; O 158: 2.86 -2.02 1.60; O 95: 1.53 1.03 3.38; Zn 63: 0.23 1.69 -3.52", "about_this_form": ["This form came from a search for H on metal, which usually isn't the lowest at this charge: in r²SCAN a hydroxyl beside a metal–metal bond is often lower."], "nuclei": [{"nucleus": "²H of atom 168", "is": "an H on metal", "neighbours_(and_how_many_O_each_metal_has)": "Ga at 1.56 Å (3 O), Ga at 2.04 Å (4 O); nearest O at 2.35 and 2.44 Å", "C_Q_MHz": {"r²SCAN": 0.088, "LAK": 0.092, "HSE06": 0.089}, "η": {"r²SCAN": 0.09, "LAK": 0.1, "HSE06": 0.09}}, {"nucleus": "¹⁷O of atom 95", "is": "the most changed O within 4 Å", "neighbours_(and_how_many_O_each_metal_has)": "Ga at 1.85 Å (4 O), Ga at 1.87 Å (5 O), Zn at 1.98 Å (4 O)", "from_the_defect_Å": 3.85, "in_the_perfect_film": "Ga at 1.80 Å (4 O), Ga at 1.81 Å (4 O), Zn at 2.01 Å (4 O)", "moved_from_there_Å": 0.36, "in_the_perfect_film_in_r²SCAN": {"C_Q_MHz": 4.59, "η": 0.64}, "C_Q_MHz": {"r²SCAN": 2.74, "LAK": 2.53, "HSE06": 2.84}, "η": {"r²SCAN": 0.8, "LAK": 0.81, "HSE06": 0.81}}, {"nucleus": "⁷¹Ga of atom 20", "is": "the nearest metal to an H on metal", "neighbours": "O at 1.84, 1.85 and 1.97 Å; H at 1.56 Å; nearest metal Zn at 3.06 Å", "from_the_defect_Å": 1.56, "in_the_perfect_film": "O at 1.83, 1.84, 1.87 and 1.94 Å; nearest metal Zn at 2.83 Å", "moved_from_there_Å": 0.21, "in_the_perfect_film_in_r²SCAN": {"C_Q_MHz": 20.8, "η": 0.67}, "C_Q_MHz": {"r²SCAN": 18.5, "LAK": 18.3, "HSE06": 18.9}, "η": {"r²SCAN": 0.95, "LAK": 0.94, "HSE06": 0.93}}], "other_atoms_within_4_Å": {"columns": "the atom (and its neighbours), its distance from the defect in Å, C_Q in MHz in the perfect film in r²SCAN, the same here in r²SCAN, LAK and HSE06, and η here in r²SCAN", "rows": ["Ga 7 (4 O and 1 H, was 4 O) 2.04 10.7 -16.4 -16.4 -17.0 0.84", "O 109 (Ga2Zn) 2.35 -4.18 5.21 4.91 5.37 0.68", "O 87 (Ga3Zn, was Ga2Zn) 2.44 3.38 2.59 2.50 2.60 0.89", "Ga 0 (4 O) 2.53 -14.6 13.0 13.0 13.4 0.96", "O 73 (Ga3) 2.57 5.63 5.83 5.55 6.00 0.13", "O 101 (Ga3) 2.65 5.34 5.73 5.47 5.84 0.26", "O 160 (Ga2Zn) 2.69 6.07 5.48 5.15 5.65 0.64", "O 90 (Ga3) 2.82 3.37 3.60 3.50 3.68 0.31", "O 80 (Ga2Zn) 2.85 3.87 4.49 4.20 4.67 0.59", "O 106 (Ga3) 2.98 5.81 5.98 5.62 6.16 0.30", "Ga 15 (4 O) 3.10 -14.5 -13.1 -13.2 -13.8 0.11", "Zn 50 (4 O) 3.40 29.9 -21.9 -22.0 -22.8 0.93", "O 118 (Ga2Zn2) 3.46 -3.97 -3.81 -3.62 -3.92 0.35", "Ga 40 (4 O) 3.49 18.1 15.8 15.9 16.4 0.98", "Ga 23 (4 O) 3.57 -21.3 22.8 22.8 23.6 0.71", "Ga 36 (5 O) 3.66 -18.8 -17.6 -17.9 -18.3 0.90", "Ga 27 (5 O, was 4 O) 3.68 21.0 14.3 14.5 14.7 0.54", "Zn 56 (4 O) 3.82 -11.8 -13.4 -13.5 -13.8 0.32", "O 158 (Ga3) 3.85 6.40 5.76 5.42 5.96 0.06", "Zn 63 (4 O) 3.91 18.0 18.4 18.6 18.7 0.86"]}, "run_times": ["r²SCAN ground state, with core levels and field gradients, in VASP, 2 runs (168 to 169 atoms): 478 to 660 s each on 16 vCPUs (Intel Xeon).", "LAK ground state, with core levels and field gradients, in VASP (169 atoms): 401 s on 16 vCPUs (Intel Xeon).", "HSE06 ground state, with core levels and field gradients, in VASP (169 atoms): 4,507 s on 16 vCPUs (AMD EPYC)."]}